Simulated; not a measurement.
{"material": "amorphous Al₈₈Nb₇Ti₅ oxide", "family": "optical oxide films and glasses", "design": {"base": "Al", "second": "Nb", "second_percent": 7, "third": "Ti", "third_percent": 5, "fourth": null, "fourth_percent": 0}, "nominal_atomic_percent": {"Al": 33.91, "Nb": 2.7, "O": 61.46, "Ti": 1.93}, "method": "The learned potential PET-MAD-S 1.6 cooled 6 melts of about 100 atoms (starting temperature 2800 to 3400 K) at 62 to 75 K/ps, with its pressure corrected to DFT's, to 45% of their starting temperature, and then to 300 K in a few ps. r²SCAN+rVV10 then relaxed each glass's atoms and volume at 0 K. Springs kept the hot anions from pairing. So fast a quench leaves more disorder than a real glass has, and the composition may really crystallise or unmix. VASP then calculated the cells in r²SCAN+rVV10 at one k-point, without spin. A cell counts as relaxed if no force is over 0.15 eV/Å. A learned potential proposes how the ions follow a strain or a field, and directions in which it slides are pinned. That can leave one cell's modulus a fifth too high. The moduli are Voigt's averages, an upper bound. Neighbours are counted within 1.32 times the cation's usual distance to its three nearest anions, and their means are over the cations. The mean bond length averages each kind of bond's median. The formation energy is from the elements' crystals and molecules, whose runs had their own cutoff and k-meshes, with no correction. The electrons' responses are plain r²SCAN's. The spectrum is of independent electrons on a finer mesh, with the empty bands raised by HSE06's shift. Tauc's line is fitted where α is 30,000 to 200,000 per cm, and no gap is given where it ends well below the cells' lowest transitions. The index is at 633 nm, from ε∞ in a finite field, with that spectrum's dispersion.", "check_against_measurements": {"summary": "Against measurements on dense films and bulk glasses of oxides and oxynitrides, this method's mean error, and its root-mean-square error in a change, were: density 1% low and 5% (45 cases); Young's modulus 18% low and 21% (29 cases); index 1% high and 3% (34 cases); dielectric constant κ 3% low and 37% (76 cases); Tauc gap 13% low and 23% (31 cases, and 1 with no value). Over amorphous materials of all sorts, they were 1% high and 2% for 50 bond lengths, and 1% high and 13% for 53 coordination numbers. No formation energy or thermal conductivity was compared.", "properties": {"density": {"bar": "met", "least_change_taken_as_resolved": "12%"}, "Young's modulus": {"bar": "missed, with an error in a change of 21% (23% among films), against a bar of 11% and 64% for predicting no change", "least_change_taken_as_resolved": "26%"}, "refractive index": {"bar": "missed, with an error in a change of 4.1% among films, against a bar of 3.5% and 19% for predicting no change", "least_change_taken_as_resolved": "7%"}, "dielectric constant κ": {"bar": "missed, with an error in a change of 37% (45% among films), against a bar of 15% and 90% for predicting no change", "least_change_taken_as_resolved": "57%"}, "Tauc gap": {"bar": "missed, with an error in a change of 23%, against a bar of 9% and 39% for predicting no change", "least_change_taken_as_resolved": "26%"}, "mean bond length": {"bar": "missed, with an error in a change of 2.7% among films, against a bar of 2% and 22% for predicting no change", "least_change_taken_as_resolved": "4%"}, "mean coordination number": {"bar": "missed, with an error in a change of 13% (15% among films), against a bar of 10% and 69% for predicting no change", "least_change_taken_as_resolved": "17%"}}}, "density_g_per_cm3": {"mean": 3.408, "standard_error": 0.025, "cells": 6}, "youngs_modulus_gpa": {"mean": 148.609, "standard_error": 5.379, "cells": 6}, "refractive_index": {"mean": 1.772, "standard_error": 0.01, "cells": 4}, "static_dielectric_constant": {"mean": 9.686, "standard_error": 0.417, "cells": 4}, "tauc_gap_ev": {"mean": 4.468, "standard_error": 0.06, "cells": 4}, "mean_coordination": {"mean": 4.748, "standard_error": 0.038, "cells": 6}, "mean_bond_length_angstrom": {"mean": 1.833, "standard_error": 0.003, "cells": 6}, "formation_energy_ev_per_atom": {"mean": -3.193, "standard_error": 0.006, "cells": 6}, "reuss_lower_bound_on_youngs_modulus_gpa": 135.908, "neighbours": {"Al": {"O": {"number": 4.644, "median_distance_angstrom": 1.812}}, "Nb": {"O": {"number": 5.438, "median_distance_angstrom": 1.97}}, "O": {"Al": {"number": 2.556, "median_distance_angstrom": 1.812}, "Nb": {"number": 0.237, "median_distance_angstrom": 1.97}, "Ti": {"number": 0.183, "median_distance_angstrom": 1.952}}, "Ti": {"O": {"number": 5.583, "median_distance_angstrom": 1.952}}}, "spectrum": {"note": "Near and below the gap it includes the defect states that so fast a quench leaves.", "photon_energy_ev": [3.5, 4.0, 4.5, 5.0, 5.5, 6.0, 6.5, 7.0, 7.5], "epsilon_2": [0.0, 0.002, 0.032, 0.129, 0.444, 0.877, 1.205, 1.497, 1.622]}, "notes_on_the_results": {"remarks": ["HSE06's highest filled and lowest empty levels at Γ, which may be a defect's, lie 4.88, 4.32, 3.98, 4.30 eV apart in the cells. It puts the six levels on each side of the gap 1.28 eV further apart, on average, than r²SCAN does.", "Tauc's line is fitted to the cells' mean r²SCAN spectrum of independent electrons, raised by that much, where α is 30,000 to 200,000 cm⁻¹. α first reaches 10,000 cm⁻¹ at 4.85 eV and 100,000 cm⁻¹ at 5.75 eV.", "The cells' own indices are 1.784, 1.743, 1.784, 1.775, and those cells' mean density is 3.401 g/cm³."]}, "run_times": ["melt and quench on the learned potential PET-MAD-S 1.6 (with VASP's single points, to correct its pressure), 6 runs (98 to 104 atoms): 5,144 to 6,504 s each on 4 vCPUs (AMD EPYC).", "r²SCAN+rVV10 relaxation in VASP, 6 runs (98 to 104 atoms): 306 to 693 s each on 16 vCPUs (AMD EPYC, Intel Xeon).", "r²SCAN response to a field in VASP, 4 runs (98 to 104 atoms): 586 to 1,957 s each on 16 vCPUs (AMD EPYC, Intel Xeon).", "r²SCAN+rVV10 force constants in VASP, 4 runs (98 to 104 atoms): 557 to 873 s each on 16 vCPUs (AMD EPYC, Intel Xeon).", "r²SCAN+rVV10 elastic constants in VASP, 6 runs (98 to 104 atoms): 736 to 1,431 s each on 16 vCPUs (AMD EPYC).", "HSE06 levels in VASP, 4 runs (98 to 104 atoms): 94 to 172 s each on 16 vCPUs (AMD EPYC, Intel Xeon).", "r²SCAN optical spectrum in VASP, 4 runs (98 to 104 atoms): 450 to 727 s each on 16 vCPUs (AMD EPYC)."]}